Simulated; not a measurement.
{"formula": "WOCl4", "space_group": "I4", "property": "the optical frequencies, with the atoms that move in each", "method": {"name": "lattice dynamics at Γ, starting from the crystal as relaxed in r²SCAN0", "program": "our DFT code", "run_in": "r²SCAN0", "as_run": ["Our DFT code calculated the vibrations at Γ by perturbation theory in r²SCAN0, for the relaxed crystal. The force constants come from a coarser k-mesh than usual, and are corrected by the change that r²SCAN shows between the two."], "in_general": "The harmonic frequencies at the zone centre of the primitive cell are calculated in the ground state's own method and magnetic order, for a metal or an insulator. They leave out the longitudinal shift, anharmonicity and the rest of the zone, so they can't show that a crystal is stable. Against 15 or more crystals' measurements, r²SCAN's and HSE06's highest frequency was typically 2 or 3% off, more if soft. Our DFT code gives the force constants, or VASP the forces on displaced atoms, from which our own scripts take them. The scripts impose the crystal's symmetry and the acoustic sum rule, and find the modes."}, "notes": ["Our DFT code calculated the vibrations at Γ by perturbation theory in r²SCAN0, for the relaxed crystal. The force constants come from a coarser k-mesh than usual, and are corrected by the change that r²SCAN shows between the two."], "values": {"lowest_optical_vibration_at_Γ_in_cm⁻¹": 57, "highest_vibration_at_Γ_without_the_longitudinal_shift_in_cm⁻¹": 904}, "structure": {"cell": {"a": 8.813, "c": 3.948}, "sites": [["W", "2a", 0, 0, 0], ["O", "2a", 0, 0, 0.4303], ["Cl", "8c", 0.0639, 0.7523, 0.9159]], "relaxed_in": "r²SCAN0", "starting_structure": "a measured one from the Crystallography Open Database"}, "notes_on_the_results": {"notes": ["Optical vibrations at Γ in cm⁻¹, each with the element that has the largest share of its kinetic energy: 57 (100% Cl), 107 (100% Cl), 125 (×2, 92% Cl), 141 (×2, 86% Cl), 177 (60% Cl), 220 (100% Cl), 332 (100% Cl), 344 (×2, 81% O), 371 (×2, 78% Cl), 411 (98% Cl), 904 (93% O). In a polar crystal these are the transverse frequencies.", "Each element's frequency in cm⁻¹, if one of its atoms moved in every primitive cell, all in step, with the other atoms held, as a root mean square over sites and directions: W 221, O 572 and Cl 231. That leaves out the forces between an atom and its own copies, the nearest 3.9 Å away, so an atom that moved alone could be far faster. The root mean square of all the frequencies at Γ, with the three acoustic ones as zero, is 314 cm⁻¹."]}, "run_times": {"this_calculation": ["Our DFT code, r²SCAN0 DFPT Γ-point phonons with their ground state (6 atoms, 81 k-points): 15 min on 16 vCPUs (AMD EPYC).", "Our DFT code, r²SCAN DFPT Γ-point phonons with their ground state, 2 runs (6 atoms): 41 s (160 k-points) and 45 s (81 k-points) on 16 vCPUs.", "Together these used 4.4 vCPU-hours."]}}